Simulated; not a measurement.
{"formula": "PdRhTe", "space_group": "Pnma", "property": "relaxed structure and formation energy", "method": {"name": "r²SCAN", "program": "our DFT code", "known_error": "On compounds other than oxides and halides in our tests, it missed measured formation enthalpies by 0.06 eV per atom and volumes by 1.6% on average. Its competing phases and elements may have used any of our builds. Put on one zero, their energies agreed within 0.13 meV per atom in nine of ten, but about one magnetic run in fifty ended in another state."}, "notes": ["A learned potential took the relaxation's first steps, and DFT finished it. No distortion of lower symmetry was looked for, except any that an order of spins or orbitals brings, so the crystal may be unstable against one.", "The values with spin–orbit coupling rest on a further run, with no atom moved. All the others leave it out. In our tests on six compounds, our DFT code and VASP differed by 0.01 eV per atom on average in the coupling's effect on the formation energy.", "The hull is built from a list of measured and predicted phases of these elements, in the same method. Most of those were relaxed by a learned potential and then loosely by DFT, which in a few left the potential's cell as it was.", "In our tests the cohesive energies of 22 transition metals missed by 0.4 eV per atom on average, and a compound carries its elements' errors in proportion.", "The states at the Fermi level are averaged over about 0.1 eV.", "The formation energy is relative to fcc Pd (ferromagnetic in r²SCAN, unlike the real metal; the moments lower that metal by about 10 meV per Pd atom), fcc Rh and trigonal Te.", "Our list of phases has no other structure of this formula, so none was compared."], "structure": {"cell": {"a": 8.92, "b": 3.934, "c": 6.236}, "sites": [["Pd", "4c", 0.0717, 0.25, 0.153], ["Rh", "4c", 0.3796, 0.25, 0.9831], ["Te", "4c", 0.1443, 0.25, 0.743]], "relaxed_in": "r²SCAN", "before_relaxation": {"source": "a calculated one from the Alexandria database", "space_group": "Pnma", "cell": {"a": 8.978, "b": 3.948, "c": 6.298}, "sites": [["Pd", "4c", 0.0722, 0.25, 0.1523], ["Rh", "4c", 0.3801, 0.25, 0.9837], ["Te", "4c", 0.1451, 0.25, 0.7441]]}}, "values": {"formation_energy_eV_per_atom": -0.299, "energy_above_hull_meV_per_atom": 20, "cohesive_energy_eV_per_atom": 4.24, "band_gap_eV": 0.0, "states_at_fermi_level_per_eV_per_atom": 0.53, "unenhanced_sommerfeld_coefficient_mJ_per_K2_per_mol_of_atoms": 1.24, "density_g_per_cm3": 10.23, "volume_Å3_per_atom": 18.23, "magnetic_order": "none", "formation_energy_with_spin_orbit_eV_per_atom": -0.285, "band_gap_with_spin_orbit_eV": 0.0, "states_at_fermi_level_with_spin_orbit_per_eV_per_atom": 0.53, "dimensions_of_bonding": 3, "is_polar": false, "nearest_neighbours_Å": {"Rh–Te": 2.56, "Pd–Te": 2.64}, "neighbours": {"Pd": "5 Te (1 at 2.64, 2 at 2.83 and 2 at 3.26 Å), 4 Rh (1 at 2.84, 2 at 2.88 and 1 at 2.94 Å) and 2 Pd at 3.02 Å [1 more Te at 3.74 Å]", "Rh": "4 Te (2 at 2.56, 1 at 2.58 and 1 at 2.75 Å), 4 Pd (1 at 2.84, 2 at 2.88 and 1 at 2.94 Å) and 2 Rh at 2.92 Å [RhTe₄ tetrahedron, angles 101 to 114°]", "Te": "4 Rh (2 at 2.56, 1 at 2.58 and 1 at 2.75 Å) and 5 Pd (1 at 2.64, 2 at 2.83 and 2 at 3.26 Å)"}, "lowest_mixture_of_other_formulas": [{"formula": "Pd2RhTe2", "space_group": "Ibam", "share_of_atoms": 0.833, "formation_energy_eV_per_atom": -0.382, "structure_is_by_analogy": true}, {"formula": "Rh", "share_of_atoms": 0.167}], "energy_above_that_mixture_meV_per_atom": 20}, "notes_on_the_results": {"notes": ["Through its 5 Te, Pd shares a face with 1 Rh, edges with 6 Pd and 3 Rh, and corners with 8 Pd (Pd–Te–Pd 111 to 172°) and 11 Rh. Through its 4 Te, Rh shares a face with 1 Pd, edges with 3 Pd and 2 Rh, and corners with 11 Pd and 8 Rh (Rh–Te–Rh 101 to 175°).", "No lower state came from starting with parallel or opposed spins."]}, "run_times": {"relaxation_and_ground_state": ["The learned potential PET-MAD, first guess at the structure, which DFT may not use (12 atoms): 10 s on 4 vCPUs (Intel Xeon).", "Our DFT code, r²SCAN single point, 8 runs (12 atoms): from 12 s (144 k-points, light settings) to 42 s (144 k-points, spin-polarised, light settings) on 4 vCPUs, summing to 3.6 min.", "Our DFT code, r²SCAN single point, 3 runs (spin-polarised, light settings): from 15 s (12 atoms, 144 k-points) to 29 s (24 atoms, 72 k-points) on 16 vCPUs (AMD EPYC), summing to 65 s.", "Our DFT code, r²SCAN relaxation (12 atoms, 168 k-points, 6 steps): 14 s on 16 vCPUs (AMD EPYC).", "Our DFT code, r²SCAN single point with band energies (12 atoms, 210 k-points, bands at 205 k-points): 14 s on 16 vCPUs (AMD EPYC).", "Our DFT code, r²SCAN single point with density of states (12 atoms, 108 k-points, 864-point k-mesh for the density of states): 13 s on 16 vCPUs (AMD EPYC).", "Our DFT code, r²SCAN+SOC single point with density of states (12 atoms, 108 k-points, 864-point k-mesh for the density of states): 47 s on 16 vCPUs (AMD EPYC).", "Together these used 56 vCPU-minutes."]}}